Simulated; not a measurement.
{"formula": "IrSe2", "space_group": "Pnma", "property": "relaxed structure and ground state", "method": {"name": "OFR2", "program": "VASP 6.6.1", "in_general": "The crystal is relaxed with density functional theory in VASP, a plane-wave PAW code, using OFR2, a meta-GGA functional that takes the density's Laplacian in place of the orbitals' kinetic energy, with spin. DFT starts from a learned potential's guess (PET-MAD or PET-OMat) where that lies near the starting structure, and from the starting structure too where the guess goes far. A few collinear magnetic orders are tried wherever a moment survives, and the relaxation keeps the starting symmetry unless such an order lowers it. All this is at 0 K, for perfectly ordered crystals, without zero-point energy, spin–orbit coupling, a Hubbard U or long-range dispersion forces. VASP gives the energies, forces and stresses, and our own optimiser moves the atoms and the cell, with the stress corrected for the finite cutoff. In our tests 14 of 17 magnets with up to four atoms gave a result, for 4 to 38 core-hours each, and most larger ones hadn't after three hours on 16 CPUs. Its stress missed its energy's slope by enough to move the volumes of elemental H, Mn and Fe by 4 to 5%, and its forces on Zr were noisy by up to 0.08 eV/Å. Two elements that it doesn't take here converged in it to energies that seem too low by over 0.1 eV per atom, and a compound could do the same.", "caveats": ["In our tests this functional took one or more elements, which it isn't run on, to energies that seem too low by over 0.1 eV per atom. A compound could do the same."]}, "values": {"volume_Å3_per_atom": 19.54, "density_g_per_cm3": 9.92, "formation_energy_eV_per_atom": -0.392, "band_gap_eV": 0.14, "least_direct_gap_eV": 0.55, "magnetic_order": "none"}, "structure": {"cell": {"a": 21.019, "b": 3.752, "c": 5.947}, "sites": [["Ir", "4c", 0.0764, 0.25, 0.07], ["Ir", "4c", 0.3051, 0.25, 0.059], ["Se", "4c", 0.1217, 0.25, 0.4523], ["Se", "4c", 0.2615, 0.25, 0.6834], ["Se", "4c", 0.3616, 0.25, 0.4274], ["Se", "4c", 0.4912, 0.25, 0.7252]], "relaxed_in": "OFR2", "starting_structure": "a measured one from the Crystallography Open Database", "before_relaxation": {"space_group": "Pnma", "cell": {"a": 20.94, "b": 3.74, "c": 5.93}, "sites": [["Ir", "4c", 0.076, 0.25, 0.073], ["Ir", "4c", 0.304, 0.25, 0.058], ["Se", "4c", 0.121, 0.25, 0.455], ["Se", "4c", 0.263, 0.25, 0.676], ["Se", "4c", 0.363, 0.25, 0.426], ["Se", "4c", 0.493, 0.25, 0.73]]}}, "measured": ["Measured at an unlisted temperature: a = 20.940 Å, b = 3.740 Å and c = 5.930 Å (Wyckoff, Crystal Structures, volume 1, 1963; COD 9009096). The relaxed volume is 1.0% larger. In the measured cell, the relaxed fractional coordinates put every atom within 0.06 Å of its measured place."], "notes_on_the_results": {"notes": ["Relaxed IrSe₂: space group Pnma, 24 atoms in the primitive cell, 19.54 Å³ per atom, 9.92 g/cm³", "Neighbours: Ir1 has 6 Se at 2.44 to 2.53 Å [IrSe₆ octahedron, angles 82 to 101°]. Ir2 has 6 Se at 2.41 to 2.51 Å [IrSe₆ octahedron, angles 82 to 100°]. Se1 has 3 Ir (1 at 2.46 and 2 at 2.51 Å). Se2 has 3 Ir (1 at 2.41 and 2 at 2.45 Å) and 1 Se at 2.60 Å. Se3 has 3 Ir (2 at 2.44 and 1 at 2.49 Å) and 1 Se at 2.60 Å. Se4 has 3 Ir (1 at 2.51 and 2 at 2.53 Å). The shortest Ir–Ir distance is 3.75 Å.", "Formation energy: −0.392 eV per atom, from fcc Ir (space group Fm-3m) and trigonal Se (space group P3_121).", "Magnetism: no moments survive from a start with parallel spins.", "Band gap (OFR2): 0.14 eV, indirect, from a point near k = (0, 0.15, 0) to the zone-boundary point k = (0, 0.5, 0.5). The least direct gap is 0.55 eV, at a point near k = (0, 0, 0.14). Here k is in the reciprocal axes of the conventional cell."]}, "run_times": {"this_calculation": ["VASP, OFR2 single point (24 atoms, 15 k-points, spin-polarised, light settings): 6.0 min on 4 vCPUs (Intel Xeon).", "VASP, OFR2 single point, 2 runs (24 atoms): 5.3 min (48 k-points) and 7.1 min (96 k-points) on 16 vCPUs (AMD EPYC).", "The learned potential PET-OMat, finite-difference Hessian to precondition DFT's relaxation (24 atoms): 9 s on 4 vCPUs (Intel Xeon).", "VASP, OFR2 relaxation (24 atoms, 24 k-points, 4 steps): 7.2 min on 16 vCPUs (Intel Xeon).", "VASP, OFR2 single point with band energies (24 atoms, 48 k-points, bands at 150 k-points): 23 min on 16 vCPUs (AMD EPYC).", "Together these used 12 vCPU-hours."]}}